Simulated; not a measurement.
{"formula": "ThVO4Cl", "space_group": "C2/m", "property": "electric field gradients and quadrupole couplings", "method": {"name": "r²SCAN", "program": "dft", "known_error": "In our tests on 74 crystals, 83 quadrupole couplings of various elements lay typically 10% from the measured ones, and within 25% four times in five, though small ones can be far off."}, "notes": ["The gradients are for atoms at rest. Vzz is the tensor's principal value of largest size. A coupling is the size of eQVzz/h, for the isotope's tabulated quadrupole moment Q (Stone, IAEA, INDC(NDS)-0833, 2021). A site's number counts its element's sites in the structure's order.", "Spin–orbit coupling is left out, which can move the gradients at and beside Th. In our tests it moved some heavy elements' by next to nothing, and Bi's in Bi₂Se₃ by over half.", "We haven't compared a gradient at Th with measurement, so the known error doesn't cover it.", "The remaining notes are on the crystal's structure and ground state.", "In our tests on thirteen oxides of pentavalent V, the gap in r²SCAN was from 13% narrower than the measured one to 30% wider, and more often wider."], "caution": "Some of these results are doubtful; see the notes after them.", "values": {"sites": {"Th": {"Vzz_1e21_V_per_m2": 9.07, "asymmetry": 0.82, "isotope": "229Th", "quadrupole_coupling_size_MHz": 682, "highest_NQR_line_MHz": 186}, "V": {"Vzz_1e21_V_per_m2": 5.3, "asymmetry": 0.14, "isotope": "51V", "quadrupole_coupling_size_MHz": 6.67, "highest_NQR_line_MHz": 1.43}, "O1": {"Vzz_1e21_V_per_m2": -2.87, "asymmetry": 0.71, "isotope": "17O", "quadrupole_coupling_size_MHz": 1.78, "highest_NQR_line_MHz": 0.493}, "O2": {"Vzz_1e21_V_per_m2": -2.64, "asymmetry": 0.96, "isotope": "17O", "quadrupole_coupling_size_MHz": 1.64, "highest_NQR_line_MHz": 0.436}, "O3": {"Vzz_1e21_V_per_m2": -3.31, "asymmetry": 0.64, "isotope": "17O", "quadrupole_coupling_size_MHz": 2.05, "highest_NQR_line_MHz": 0.574}, "Cl": {"Vzz_1e21_V_per_m2": 4.13, "asymmetry": 0.51, "Vzz_axis": "towards a neighbouring O", "isotope": "35Cl", "quadrupole_coupling_size_MHz": 8.15, "highest_NQR_line_MHz": 4.25}}}, "structure": {"cell": {"a": 10.284, "b": 7.24, "c": 6.82, "beta": 105.59}, "sites": [["Th", "4i", 0.2347, 0, 0.1298], ["V", "4i", 0.3629, 0, 0.7306], ["O", "4i", 0.286, 0, 0.4799], ["O", "4i", 0.4688, 0, 0.2276], ["O", "8j", 0.1907, 0.3181, 0.1423], ["Cl", "4i", 0.0171, 0, 0.7642]], "relaxed_in": "r²SCAN", "starting_structure": "a calculated one from the Alexandria database"}, "ground_state": {"method": "r²SCAN", "program": "dft", "energy_above_hull_meV_per_atom": 0, "magnetic_order": "none"}, "notes_on_the_results": {"notes": ["By Löwdin's projections, Cl's p orbital along the axis of Vzz holds 1.74 electrons, and the two across it 1.85 each on average. These counts move charge from anions to cations, so they compare only between sites with like neighbours, and to about 0.03 electron. In our tests an imbalance of under 0.2 electron followed the gradient poorly.", "Where the asymmetry is near 1, Vzz's sign and axis say little."]}, "run_times": {"this_property": ["r²SCAN single point with electric field gradients (14 atoms, 180 k-points): 10 s on 16 vCPUs (Intel Xeon).", "r²SCAN single point (14 atoms, 180 k-points): 10 s on 16 vCPUs (AMD EPYC).", "Together these used 5.3 vCPU-minutes."]}}